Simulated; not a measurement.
{"formula": "PtInGa", "space_group": "P-62m", "property": "plasma frequency and Fermi velocity", "method": {"name": "r²SCAN", "program": "The DFT code and BoltzTraP2 26.3.1", "known_error": "In our tests on 28 metals, its plasma frequencies missed the measured ones by 13% in the median and were mostly too high, most of all in the magnets Fe and FeSn, at 1.7 and 2.6 times the measured."}, "notes": ["BoltzTraP2 interpolated the bands from 720 irreducible k-points. The sums over the Fermi surface are at 300 K, without spin–orbit coupling. The plasma frequency is Drude's, unscreened. All electrons are taken to have one mean free path λ, which isn't calculated. Correlations that make electrons heavier are left out."], "structure": {"cell": {"a": 7.028, "c": 3.789}, "sites": [["Pt", "1a", 0, 0, 0], ["Pt", "2d", "1/3", "2/3", 0.5], ["In", "3f", 0.3948, 0, 0], ["Ga", "3g", 0.7385, 0, 0.5]], "relaxed_in": "r²SCAN", "starting_structure": "a calculated one from the Alexandria database"}, "values": {"plasma_frequency_eV": 5.7, "rms_fermi_velocity_1e5_m_per_s": 7.63, "resistivity_times_mean_free_path_1e-16_ohm_m2": 12.8, "lowest_plasma_frequency_eV": 5.56, "highest_plasma_frequency_eV": 5.76, "resistivity_times_mean_free_path_along_best_axis_1e-16_ohm_m2": 12.3, "resistivity_times_mean_free_path_along_worst_axis_1e-16_ohm_m2": 13.9}, "ground_state": {"method": "r²SCAN", "program": "dft", "energy_above_hull_meV_per_atom": 121, "magnetic_order": "none"}, "notes_on_the_results": {"notes": ["The plasma frequency is 5.76 eV in the ab plane and 5.56 along c, with a root mean square of 5.70. On their own k-mesh, these sums have 0.38 states per eV and atom at the Fermi level.", "The resistivity times λ is 12.3 × 10⁻¹⁶ Ω m² in the ab plane and 13.9 along c, with a harmonic mean of 12.8."]}, "run_times": {"this_property": ["r²SCAN single point with band energies, 2 runs (9 atoms, 396 k-points): 31 s (bands at 56 k-points) and 41 s (bands at 126 k-points) on 4 vCPUs (Intel Xeon).", "r²SCAN single point with band energies, 5 runs (9 atoms, 396 k-points): from 19 s (bands at 273 k-points) to 31 s (bands at 320 k-points) on 16 vCPUs (Intel Xeon), summing to 2.1 min.", "BoltzTraP2, band interpolation and Boltzmann transport, 4 runs (9 atoms): from 13 s (5 bands, 56 irreducible k-points) to 20 s (6 bands, 720 irreducible k-points) on 4 vCPUs (AMD EPYC), summing to 61 s.", "Together these used 43 vCPU-minutes."]}}